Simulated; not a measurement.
{"formula": "Ti2Rh3Pt3", "space_group": "Pmmm", "property": "optical response and colour of a metal", "method": {"name": "r²SCAN", "program": "dft", "known_error": "In our tests on 21 metals, its reflectance near 633 nm missed the measured one by 4 percentage points in the median, but by 19 to 28 in copper, TiN and AuAl₂, and in an earlier test by 38 in VN."}, "notes": ["The spectrum is that of independent particles, without local fields or spin–orbit coupling. The free electrons' damping isn't calculated, but taken as 0.1 eV. The transitions between bands are smeared by 0.1 eV, and their lifetimes, which would smooth peaks and dips, are left out.", "A reflectance is a flat surface's at normal incidence, and the colour is that of its mirror reflection in daylight. They and ε are means over polarisations. The film is free-standing and has that mean ε, and the sunlight is AM1.5G. The sphere is far smaller than the wavelength, and a value for a range is a mean over photon energy.", "The lowest plasmon is taken as the first energy at which ε₁ rises through zero with an ε₂ under 2, or under 5 if that zero is sharp. The strongest peak of energy loss can lie far higher. Over 8 eV ε₁ often grazes zero, so the plasmon can be many eV wide, and another zero could have counted. Its energy hasn't been tested against measurement."], "values": {"unscreened_plasma_energy_of_free_electrons_eV": 4.92, "least_unscreened_plasma_energy_over_polarisations_eV": 4.54, "polarisation_of_plasmon_and_onset": "along b", "lowest_plasmon_eV": 21.57, "interband_onset_eV": null, "reflectance_percent": {"450 nm": 71, "550 nm": 63, "633 nm": 65, "650 nm": 65}, "permittivity_at_633_nm": {"ε1": 7.7, "ε2": 47}, "interband_ε2": {"0.5 eV": 14, "0.75 eV": 26, "1 eV": 30, "1.25 eV": 34, "1.5 eV": 38, "2 eV": 45, "3 eV": 29, "5 eV": 6.6}, "colour_CIELAB": {"L*": 84, "a*": 3, "b*": -5, "C*": 6}, "sunlight_absorbed_by_an_opaque_piece_percent": 37, "daylight_through_a_10_nm_film_percent": 8, "width_of_hyperbolic_range_eV": 0.0, "absorption_of_a_small_sphere_in_water_um2_per_um3": {"400 to 700 nm": 6.2, "700 to 1350 nm": 2.4}, "mean_interband_ε2_from_800_to_2500_nm": 29}, "structure": {"cell": {"a": 3.866, "b": 3.896, "c": 7.664}, "sites": [["Ti", "2q", 0, 0, 0.2446], ["Rh", "1b", 0.5, 0, 0], ["Rh", "1d", 0.5, 0, 0.5], ["Rh", "1e", 0, 0.5, 0], ["Pt", "1g", 0, 0.5, 0.5], ["Pt", "2t", 0.5, 0.5, 0.2481]], "relaxed_in": "r²SCAN", "starting_structure": "a calculated one from the Alexandria database"}, "ground_state": {"method": "r²SCAN", "program": "dft", "energy_above_hull_meV_per_atom": 0, "magnetic_order": "none"}, "notes_on_the_results": {"notes": ["The free electrons' plasma energy is 4.92 eV (5.0 along a, 5.2 along b and 4.5 along c). The plasmon is given for light polarised along b, where the crystal conducts best. That polarisation's ε₁ first rises through zero at 0.66 eV, but with an ε₂ of 31 that is too damped to count as a plasmon. The lowest zero that is sharp, or has little loss, is the plasmon at 21.57 eV.", "Up to 8 eV, the mean ε₂ of the transitions between bands has local peaks of 52 at 1.8 eV and 48 at 2.6 eV. For light polarised along b, the ε₂ of the transitions between bands is already over 1 at 0.3 eV, the lowest energy that is looked at, so no onset is given. A clear window, in which it stays under 1 just above the plasmon, is looked for only where the plasmon lies under 5 eV.", "At 633 nm, by axis, ε is 8.0 + 49i along a, −0.61 + 42i along b and 16 + 50i along c.", "The absorption of a small sphere of it in water has no strong, clear peak between 0.5 and 5 eV, but rises to 68 μm² per μm³ by 5 eV. The sphere's plasmon needs ε₁ near −3.5 and a small ε₂.", "From 1.87 eV to 2.00 eV, ε₁ is negative for one polarisation and positive for another. But to count as hyperbolic it has to be larger in size than ε₂ in both, and no such range is 0.05 eV wide. Within that stretch it comes nearest at 1.92 eV, where ε is 9.8 + 52i along a, −0.96 + 44i along b and 17 + 50i along c."]}, "run_times": {"this_property": ["r²SCAN single point with independent-particle optics (8 atoms, 540 k-points, 270-point k-mesh for the optics, 142 bands, k·p interpolation between the k-points): 1.9 min on 4 vCPUs (AMD EPYC)."]}}